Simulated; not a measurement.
{"formula": "BaMg2AuGa", "space_group": "I4mm", "property": "plasma frequency and Fermi velocity", "method": {"name": "r²SCAN", "program": "The DFT code and BoltzTraP2 26.3.1", "known_error": "In our tests on 28 metals, its plasma frequencies missed the measured ones by 13% in the median and were mostly too high, most of all in the magnets Fe and FeSn, at 1.7 and 2.6 times the measured."}, "notes": ["BoltzTraP2 interpolated the bands from 387 irreducible k-points. The sums over the Fermi surface are at 300 K, without spin–orbit coupling. The plasma frequency is Drude's, unscreened. All electrons are taken to have one mean free path λ, which isn't calculated. Correlations that make electrons heavier are left out."], "structure": {"cell": {"a": 4.736, "c": 11.351}, "sites": [["Ba", "2a", 0, 0, 0], ["Mg", "4b", 0, 0.5, 0.2451], ["Au", "2a", 0, 0, 0.3794], ["Ga", "2a", 0, 0, 0.6107]], "relaxed_in": "r²SCAN", "starting_structure": "a calculated one from the Open Quantum Materials Database"}, "values": {"plasma_frequency_eV": 3.99, "rms_fermi_velocity_1e5_m_per_s": 4.66, "resistivity_times_mean_free_path_1e-16_ohm_m2": 17.2, "lowest_plasma_frequency_eV": 3.54, "highest_plasma_frequency_eV": 4.76, "resistivity_times_mean_free_path_along_best_axis_1e-16_ohm_m2": 16.1, "resistivity_times_mean_free_path_along_worst_axis_1e-16_ohm_m2": 17.8}, "ground_state": {"method": "r²SCAN", "program": "dft", "energy_above_hull_meV_per_atom": 44, "magnetic_order": "none"}, "notes_on_the_results": {"notes": ["The plasma frequency is 3.54 eV in the ab plane and 4.76 along c, with a root mean square of 3.99. On their own k-mesh, these sums have 0.72 states per eV and atom at the Fermi level.", "The resistivity times λ is 17.8 × 10⁻¹⁶ Ω m² in the ab plane and 16.1 along c, with a harmonic mean of 17.2."]}, "run_times": {"this_property": ["r²SCAN single point with band energies, 4 runs (5 atoms, 400 k-points): from 16 s (bands at 65 k-points) to 35 s (bands at 320 k-points) on 4 vCPUs (AMD EPYC), summing to 1.8 min.", "r²SCAN single point with band energies (5 atoms, 400 k-points, bands at 387 k-points): 11 s on 16 vCPUs (AMD EPYC).", "BoltzTraP2, band interpolation and Boltzmann transport, 3 runs (5 atoms, 5 bands): from 10 s (65 irreducible k-points) to 10 s (387 irreducible k-points) on 4 vCPUs (Intel Xeon), summing to 30 s.", "Together these used 12 vCPU-minutes."]}}